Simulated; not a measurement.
{"formula": "Li8CeO6", "space_group": "R-3", "property": "electronic permittivity and Born charges", "method": {"name": "HSE06 perturbation theory, with the ions held, on the structure from r²SCAN", "program": "dft", "known_error": "In our tests of HSE06 on 19 crystals without moments, the electronic permittivity was typically 2% from the measured one, and at worst 35% too low."}, "notes": ["The indices and the reflectance, at normal incidence, hold well below the gap and above the vibrations, and the polarisability is by Clausius and Mossotti's relation. A single permittivity is a mean over directions, and the single index and the reflectance follow from the mean electronic permittivity. The principal indices are listed lowest first, and the birefringence is their spread.", "Tensors have x along a and y in the plane of a and b, and a Born tensor is that of the atom at its site's listed position, with a row for each direction of the field. An element's sites are numbered in the structure's order.", "The structure's stability wasn't tested in HSE06.", "The remaining notes are on the crystal's structure and ground state.", "The gap in r²SCAN is typically 20 to 30% too narrow, by our tests."], "structure": {"cell": {"a": 5.584, "c": 16.079}, "sites": [["Li", "6c", 0, 0, 0.3573], ["Li", "18f", 0.0195, 0.3109, 0.2093], ["Ce", "3a", 0, 0, 0], ["O", "18f", 0.0059, 0.3562, 0.7526]], "relaxed_in": "r²SCAN", "starting_structure": "a calculated one from the Materials Project"}, "values": {"electronic_permittivity": 3.23, "refractive_index": 1.8, "principal_refractive_indices": [1.785, 1.785, 1.82], "birefringence": 0.035, "reflectance_below_the_gap": 0.081, "electronic_polarisability_Å3_per_formula_unit": 14.7, "electronic_permittivity_tensor": [[3.19, 0, 0], [0, 3.19, 0], [0, 0, 3.31]], "born_charges_e": [{"site": "Li1", "mean": 1.04, "tensor": [[1.17, -0.04, 0], [0.04, 1.17, 0], [0, 0, 0.79]]}, {"site": "Li2", "mean": 1.0, "tensor": [[1.1, 0.02, -0.09], [0, 0.76, 0.11], [-0.03, 0.03, 1.12]]}, {"site": "Ce", "mean": 4.45, "tensor": [[4.38, -0.04, 0], [0.04, 4.38, 0], [0, 0, 4.59]]}, {"site": "O", "mean": -2.08, "tensor": [[-1.85, -0.36, 0.36], [-0.38, -2.26, 0.56], [0.31, 0.55, -2.15]]}]}, "ground_state": {"method": "r²SCAN", "program": "dft", "energy_above_hull_meV_per_atom": 16, "magnetic_order": "none"}, "run_times": {"this_property": ["HSE06 single point (15 atoms, 50 k-points): 33 s on 16 vCPUs (AMD EPYC).", "HSE06 DFPT permittivity and Born charges with their ground state (15 atoms, 50 k-points, 72-point k-mesh for the field's response in a reduced basis, 256-point k-mesh for the sum of the electric susceptibility, 3×3×3 k-mesh for the exact exchange in that response): 17 min on 32 vCPUs (Intel Xeon).", "Together these used 9.3 vCPU-hours."]}}